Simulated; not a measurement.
{"formula": "CrTa2Te6", "space_group": "C2/m", "property": "band gap", "method": {"name": "HSE06, without phonons or spin–orbit coupling", "program": "dft", "known_error": "In our tests HSE06 left no gap in two magnets that are measured to have one of about 1 eV or more."}, "notes": ["The calculation keeps the crystal's symmetry, so it could miss a gap that needs orbitals or charges to order, or atoms to pair.", "Spin–orbit coupling, which is left out, can open a gap in a partly filled 4d or 5d shell.", "The remaining notes are on the crystal's structure and ground state.", "r²SCAN+rVV10 can give a metal moments that are too large, or that the real one lacks, and can choose the wrong order."], "caution": "The crystal's structure or ground state is in some doubt; see the notes after the results.", "structure": {"cell": {"a": 14.792, "b": 3.736, "c": 18.824, "beta": 109.85}, "sites": [["Cr", "4i", 0.0015, 0, 0.755], ["Ta", "4i", 0.3116, 0, 0.5698], ["Ta", "4i", 0.3375, 0, 0.0879], ["Te", "4i", 0.02, 0, 0.9038], ["Te", "4i", 0.0351, 0, 0.3963], ["Te", "4i", 0.3085, 0, 0.9301], ["Te", "4i", 0.3251, 0, 0.4267], ["Te", "4i", 0.3608, 0, 0.2371], ["Te", "4i", 0.3613, 0, 0.7314]], "relaxed_in": "r²SCAN+rVV10", "starting_structure": "a calculated one from the Alexandria database"}, "values": {"band_gap_eV": 0.0}, "ground_state": {"method": "r²SCAN+rVV10", "program": "dft", "energy_above_hull_meV_per_atom": 27, "band_gap_eV": 0.0, "band_gap_with_spin_orbit_eV": 0.0, "magnetic_order": "antiferromagnetic", "kind_of_order_is_decided_in_this_method": false}, "notes_on_the_results": {"notes": ["The remaining notes are on the crystal's structure and ground state.", "The crystal's relaxation began in space group C2/m with 9 atoms in the primitive cell, and didn't keep that symmetry.", "The magnetic order is undecided, since the lowest states are too close to rank with confidence."]}, "run_times": {"this_property": ["HSE06 single point with band energies, 2 runs (36 atoms, 12 k-points, bands at 3 k-points, spin-polarised): 4.5 to 7.9 min each on 32 vCPUs (Intel Xeon).", "PBEsol+U single point, 8 runs (36 atoms, 12 k-points, spin-polarised): 9 to 32 s each on 16 vCPUs, summing to 3.0 min.", "PBEsol+U search for the lowest filling of the orbitals (36 atoms, 12 k-points, spin-polarised, light settings): 2.4 min on 16 vCPUs (Intel Xeon).", "Together these used 8.1 vCPU-hours."]}}